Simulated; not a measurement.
{"subject": "A step of wet etching: the Si–C bond of Si(OH)₃–CH₂SiH₃, attacked in water by HF₂⁻, with 4 further water molecules", "context": "The cluster is a free molecule that stands for one site of SiC or SiCO, with no lattice to hold it. The etchant is met in buffered and dilute HF. Clusters and etchants are crossed systematically, so this needn't be a workable etch, and one step's rate isn't a film's etch rate.", "cluster_smiles": "O[Si:1](O)(O)[CH2:2][SiH3]", "etchant_smiles": "[F-:3].F", "numbered_atoms": "1 is the centre, 2 leaves it, and 3 or an atom like it attacks. Protons on N, O, S and halogens are free to move, so the names are of the starting forms.", "total_charge": -1, "method": {"search": "A learned potential (OrbMol-v2), with a correction for the solvent that we fitted to DFT, searched at random for the complexes, intermediates and saddles, with protons passing directly or by way of the other molecules. It kept only paths on which the named etchant breaks the named bond, though a water may bind the centre too, and which leave the cluster's other bonds whole. So an attack by another of the molecules, on another bond or on a capping group may be faster. Most of that search ran on a quicker network that we taught to copy the potential, which then refined the lowest. All structures are closed shells, so no path by way of radicals, or of the solid's own electrons and holes, was searched.", "structures_and_vibrations": "B3LYP-D4 in PySCF, in a C-PCM continuum of water with SMD's radii (but at least 2 Å for metals), then converged the lowest candidates, followed each saddle downhill to both its ends by relaxations in short steps, and gave the vibrations, by differences of its forces. Its basis is def2-SVP on H to F, and def2-TZVP on heavier atoms without the main groups' f functions, with diffuse functions on N, chalcogens and halogens. Every structure, vibration and energy here is from DFT or beyond. ", "energies": "Final energies are single points by PySCF, in the def2-TZVPD basis with density fitting, in SMD's continuum of water at 25 °C, with SMD18's radii for Br and I and at least 2 Å for each metal. Elements past Kr have def2's scalar-relativistic core potentials, and there is no other relativity, no spin–orbit coupling and no counterpoise correction. The second continuum is C-PCM, with 1.2 times the van der Waals radii (1.32 Å for H, and at least 2.4 Å for metals) and no surface tensions. The values in a vacuum are on the same structures. There most ions with two or more negative charges don't bind their last electrons, which only the basis holds in. CCSD(T) is a composite estimate of its basis limit in a vacuum, with ωB97M-V's solvation energy added: Hartree–Fock in quadruple zeta, MP2's correlation extrapolated from triple and quadruple zeta (both by PySCF), and Psi4's DLPNO-CCSD(T) less its local MP2 in triple zeta, with its normal cut-offs, but for a tight one on pairs and looser ones on triples. The bases are jun-cc-pV(n+d)Z for H, B to F and Al to Cl, cc-pwCVnZ for the d block, and aug-cc-pwCVnZ less its highest diffuse shell for the heavier p block, with core potentials from Cu on. The d block's outer cores and the heavier p block's d shells are correlated, and other cores are frozen. On 14 small reactions of ours, the local approximation was 0.014 eV (0.6% of their mean size) from canonical CCSD(T) on average, and at most 0.04 eV (3%), and bound every complex a little too weakly.", "charges_and_bond_orders": "Charges, Wiberg's bond orders (both in intrinsic atomic orbitals) and frontier levels are ωB97M-V's in SMD. Atoms are numbered by their lines in that point's own structure, and angles are in degrees.", "free_energies": "A free energy adds to each method's energy the zero-point and thermal terms of a rigid rotor and harmonic oscillator, with Grimme's free-rotor entropy for soft modes, at 1 mol/L. Each state is the lowest arrangement that was found for it, with no symmetry number or entropy of conformers, so values are for one bond. Changes of conformer and of hydrogen bonds, the moves of protons away from an intermediate's centre or within the reactants' and products' complexes, and a metal's uptake of water are all taken to be fast.", "barriers_and_rates": "The barrier is the largest rise in free energy along the path, from the separate reactants, their complex, or any intermediate that is reached before that rise's top. B3LYP-D4, with estimated thermal terms, judges which minima off the path are so reached. But where such a minimum seemed deep enough to raise the barrier, and its way in lay within about 30 kJ/mol of that top, ωB97M-V at 25 °C settles it for all methods. Every method's barrier is along the path that is lowest by ωB97M-V, which needn't be its own lowest. Rates are Eyring's, with no tunnelling or recrossing. The continuum is that of pure water at 25 °C at every temperature, which is a rough stand-in for a hot or concentrated bath, and its own entropy is counted in the energy. Bringing molecules together costs a gas's entropy here, so a barrier from the separate reactants probably grows too fast with temperature, by roughly 15 kJ/mol in 100 K, and these rates give no reliable activation energy."}, "known_errors": "These calculations missed their check against measurements, in every method. On 31 measured rates of molecules in water, ωB97M-V's barriers are 13 kJ/mol (17%) off on average, which is over a hundredfold in rate. It orders 49 of 53 clearly different pairs of molecules' rates rightly, but its differences are about as far off as the measured ones are large. Against 19 etch rates of Si, Ge and their compounds, each taken as one site's barrier, it's 27 kJ/mol (30%) off, and orders only 16 of 21 clear pairs rightly, so it doesn't predict selectivities. Its 22 activation energies are 30 kJ/mol (51%) too low on average. No molecule tested an oxidation, fluoride's attack on Si, or any bond of Si or Ge but Si–O, and nothing tested HfO₂, ZrO₂, a low-k film or any III–V compound but AlN. In our own tests, three new searches in place of the one, with an earlier and less thorough way of following them up, moved 102 barriers by 4 kJ/mol (6%) on average, 13 of them by over 10, and by at most 26. Converging and vibrating the structures again in a triple-zeta basis on every atom moved 21 smaller cases' barriers by 1.2 kJ/mol (1.4%) on average, and by at most 4. The forces leave out the grid's response. Adding it, on a finer grid, moved 34 structures' free energies by 0.3 kJ/mol on average (0.4% of a typical barrier), and by at most 3.", "separate_reactants": {"about": "The zero of every level is the cluster alone at 1 mol/L, and the etchant together with its waters at 1 mol/L, each in the continuum. The etchant's waters are arranged as in a further search, for forms with fewer hydrogen bonds, whose softer vibrations lower the free energy. ", "cluster": {"centre": "Si2", "centre's_charge": 1.86, "centre's_neighbours": [{"atoms": "Si2–C5", "group": "CH₂(Si), which leaves", "length_ang": 1.842, "bond_order": 0.78, "charge": -1.14}, {"atoms": "Si2–O1", "group": "OH", "length_ang": 1.65, "bond_order": 0.75, "charge": -0.92, "hydrogen_bonds_accepted": 0, "angle_from_the_leaving_atom": 107}, {"atoms": "Si2–O3", "group": "OH", "length_ang": 1.645, "bond_order": 0.75, "charge": -0.92, "hydrogen_bonds_accepted": 0, "angle_from_the_leaving_atom": 108}, {"atoms": "Si2–O4", "group": "OH", "length_ang": 1.652, "bond_order": 0.75, "charge": -0.91, "hydrogen_bonds_accepted": 0, "angle_from_the_leaving_atom": 115}], "highest_filled_eV": -10.857, "lowest_empty_eV": 0.716}, "etchant_with_its_waters": {"molecules": "HF₂⁻ + 4 H₂O", "highest_filled_eV": -11.241, "imaginary_modes_counted_as_real_per_cm": ["29i", "7i"]}}, "mechanism": "associative: the centre takes a new group, and the bond breaks afterwards", "lowest_path_found": [{"point": "the reactants' complex", "molecules": "Si₂CH₈O₃ + HF₂⁻ + 4 H₂O", "free_energy_at_25_C_kJ_per_mol": {"ωB97M-V": 14.4, "PBE0-D3(BJ)": 7.1, "r²SCAN-D4": 1.4, "LC-ωPBE-D3(BJ)": 18.3, "ωB97M-V in C-PCM": 6.1}, "energy_without_thermal_terms_by_ωB97M-V_kJ_per_mol": -63.0, "centre": "Si2", "centre's_charge": 1.82, "centre's_neighbours": [{"atoms": "Si2–C5", "group": "CH₂(Si), which leaves", "length_ang": 1.848, "bond_order": 0.78, "charge": -1.13}, {"atoms": "Si2–O1", "group": "OH", "length_ang": 1.647, "bond_order": 0.77, "charge": -0.93, "hydrogen_bonds_accepted": 0, "angle_from_the_leaving_atom": 108}, {"atoms": "Si2–O3", "group": "OH", "length_ang": 1.654, "bond_order": 0.72, "charge": -0.92, "hydrogen_bonds_accepted": 1, "angle_from_the_leaving_atom": 112}, {"atoms": "Si2–O4", "group": "OH", "length_ang": 1.642, "bond_order": 0.77, "charge": -0.94, "hydrogen_bonds_accepted": 0, "angle_from_the_leaving_atom": 109}]}, {"point": "saddle 1", "what": "Between the two ends of its descents, Si2–F7 forms.", "unstable_mode_per_cm": "165i", "that_mode_mostly_changes": ["Si2–F7"], "free_energy_at_25_C_kJ_per_mol": {"ωB97M-V": 68.2, "PBE0-D3(BJ)": 67.9, "r²SCAN-D4": 63.5, "LC-ωPBE-D3(BJ)": 72.6, "ωB97M-V in C-PCM": 59.3}, "energy_without_thermal_terms_by_ωB97M-V_kJ_per_mol": -8.7, "centre": "Si2", "centre's_charge": 1.81, "centre's_neighbours": [{"atoms": "Si2–C5", "group": "CH₂(Si), which leaves", "length_ang": 1.853, "bond_order": 0.78, "charge": -1.12}, {"atoms": "Si2–O1", "group": "OH", "length_ang": 1.667, "bond_order": 0.72, "charge": -0.88, "hydrogen_bonds_accepted": 1, "angle_from_the_leaving_atom": 118}, {"atoms": "Si2–O3", "group": "OH", "length_ang": 1.687, "bond_order": 0.66, "charge": -0.86, "hydrogen_bonds_accepted": 1, "angle_from_the_leaving_atom": 101}, {"atoms": "Si2–O4", "group": "OH", "length_ang": 1.671, "bond_order": 0.7, "charge": -0.88, "hydrogen_bonds_accepted": 1, "angle_from_the_leaving_atom": 118}, {"atoms": "Si2–F7", "group": "F", "length_ang": 2.296, "bond_order": 0.18, "charge": -0.72, "hydrogen_bonds_accepted": 1, "angle_from_the_leaving_atom": 85}]}, {"point": "intermediate 1", "what": "an adduct", "molecules": "Si₂CH₈O₃F⁻ + HF + 4 H₂O", "free_energy_at_25_C_kJ_per_mol": {"ωB97M-V": 43.0, "PBE0-D3(BJ)": 43.4, "r²SCAN-D4": 37.6, "LC-ωPBE-D3(BJ)": 47.4, "ωB97M-V in C-PCM": 35.2}, "energy_without_thermal_terms_by_ωB97M-V_kJ_per_mol": -31.8, "centre": "Si2", "centre's_charge": 1.81, "centre's_neighbours": [{"atoms": "Si2–C5", "group": "CH₂(Si), which leaves", "length_ang": 1.876, "bond_order": 0.74, "charge": -1.11}, {"atoms": "Si2–O1", "group": "OH", "length_ang": 1.694, "bond_order": 0.69, "charge": -0.87, "hydrogen_bonds_accepted": 1, "angle_from_the_leaving_atom": 121}, {"atoms": "Si2–O3", "group": "OH", "length_ang": 1.768, "bond_order": 0.54, "charge": -0.85, "hydrogen_bonds_accepted": 1, "angle_from_the_leaving_atom": 93}, {"atoms": "Si2–O4", "group": "OH", "length_ang": 1.696, "bond_order": 0.67, "charge": -0.87, "hydrogen_bonds_accepted": 1, "angle_from_the_leaving_atom": 120}, {"atoms": "Si2–F7", "group": "F", "length_ang": 1.813, "bond_order": 0.41, "charge": -0.64, "hydrogen_bonds_accepted": 1, "angle_from_the_leaving_atom": 91}], "imaginary_modes_counted_as_real_per_cm": ["5i"]}, {"point": "saddle 2", "what": "Between the two ends of its descents, Si2–C5 breaks, H13 moves from O1 to C5, H21 moves from F8 to O9 and H22 moves from O9 to O1.", "unstable_mode_per_cm": "312i", "that_mode_mostly_changes": ["C5–H13"], "free_energy_at_25_C_kJ_per_mol": {"ωB97M-V": 151.0, "PBE0-D3(BJ)": 141.4, "r²SCAN-D4": 132.7, "LC-ωPBE-D3(BJ)": 164.6, "ωB97M-V in C-PCM": 141.2}, "energy_without_thermal_terms_by_ωB97M-V_kJ_per_mol": 79.9, "centre": "Si2", "centre's_charge": 1.96, "centre's_neighbours": [{"atoms": "Si2–C5", "group": "CH₂(Si), which leaves", "length_ang": 2.794, "bond_order": 0.14, "charge": -1.23}, {"atoms": "Si2–O1", "group": "OH", "length_ang": 1.646, "bond_order": 0.72, "charge": -0.92, "hydrogen_bonds_accepted": 1, "angle_from_the_leaving_atom": 72}, {"atoms": "Si2–O3", "group": "OH", "length_ang": 1.639, "bond_order": 0.75, "charge": -0.91, "hydrogen_bonds_accepted": 0, "angle_from_the_leaving_atom": 84}, {"atoms": "Si2–O4", "group": "OH", "length_ang": 1.648, "bond_order": 0.72, "charge": -0.88, "hydrogen_bonds_accepted": 1, "angle_from_the_leaving_atom": 84}, {"atoms": "Si2–F7", "group": "F", "length_ang": 1.624, "bond_order": 0.6, "charge": -0.6, "hydrogen_bonds_accepted": 0, "angle_from_the_leaving_atom": 174}], "other_changing_bonds": [{"atoms": "O1–H13", "length_ang": 1.027, "bond_order": 0.66}, {"atoms": "C5–H13", "length_ang": 1.845, "bond_order": 0.15}, {"atoms": "F8–H21", "length_ang": 1.081, "bond_order": 0.47}, {"atoms": "O9–H21", "length_ang": 1.283, "bond_order": 0.36}]}, {"point": "the products' complex", "molecules": "SiH₃O₃F + SiCH₆ + F⁻ + 4 H₂O", "free_energy_at_25_C_kJ_per_mol": {"ωB97M-V": -68.4, "PBE0-D3(BJ)": -66.8, "r²SCAN-D4": -83.1, "LC-ωPBE-D3(BJ)": -58.7, "ωB97M-V in C-PCM": -80.2}, "energy_without_thermal_terms_by_ωB97M-V_kJ_per_mol": -149.0, "centre": "Si2", "centre's_charge": 1.98, "centre's_neighbours": [{"atoms": "Si2–C5", "group": "CH₃(Si), which leaves", "length_ang": 4.152, "bond_order": 0, "charge": -0.88}, {"atoms": "Si2–O1", "group": "OH", "length_ang": 1.614, "bond_order": 0.8, "charge": -0.95, "hydrogen_bonds_accepted": 0}, {"atoms": "Si2–O3", "group": "OH", "length_ang": 1.621, "bond_order": 0.78, "charge": -0.95, "hydrogen_bonds_accepted": 0}, {"atoms": "Si2–O4", "group": "OH", "length_ang": 1.634, "bond_order": 0.75, "charge": -0.92, "hydrogen_bonds_accepted": 1}, {"atoms": "Si2–F7", "group": "F", "length_ang": 1.614, "bond_order": 0.61, "charge": -0.59, "hydrogen_bonds_accepted": 0}]}], "barrier": {"at_25_C_kJ_per_mol": {"ωB97M-V": 151.0, "PBE0-D3(BJ)": 141.4, "r²SCAN-D4": 132.7, "LC-ωPBE-D3(BJ)": 164.6, "ωB97M-V in C-PCM": 141.2}, "range_over_the_methods_kJ_per_mol": 31.9, "that_range_as_percent_of_ωB97M-V's_barrier": 21, "by_ωB97M-V_it_runs": "from the separate reactants to saddle 2", "its_parts_by_ωB97M-V_kJ_per_mol": {"energy_in_a_vacuum": -14.9, "the_continuum": 94.8, "zero_point_energy": 6.2, "thermal_enthalpy": -7.1, "minus_T_times_entropy": 71.9}, "the_same_rise_by_the_structures'_B3LYP-D4_kJ_per_mol": 165.7}, "rates": [{"celsius": 25, "barrier_by_ωB97M-V_kJ_per_mol": 151.0, "log10_of_the_rate_per_second_with_1_mol_per_L_of_etchant": {"ωB97M-V": -13.7, "PBE0-D3(BJ)": -12.0, "r²SCAN-D4": -10.5, "LC-ωPBE-D3(BJ)": -16.0, "ωB97M-V in C-PCM": -12.0}, "log10_of_the_dilute_rate_constant_from_the_separate_reactants_by_ωB97M-V_L_per_mol_s": -13.7}, {"celsius": 80, "barrier_by_ωB97M-V_kJ_per_mol": 164.1, "log10_of_the_rate_per_second_with_1_mol_per_L_of_etchant": {"ωB97M-V": -11.4, "PBE0-D3(BJ)": -10.0, "r²SCAN-D4": -8.7, "LC-ωPBE-D3(BJ)": -13.4, "ωB97M-V in C-PCM": -10.0}}], "net_reaction": {"about": "That bond's reaction with the neutral reagent, between separate molecules in the continuum with no explicit water, each at 1 mol/L but for water, which is pure. Against eight measured equilibria, ωB97M-V's net reactions are 28 kJ/mol (109%) too favourable for the four in which HF replaces a borate's OH, and 6 (47%) off on average for the rest. Against the NBS tables (Wagman et al., J. Phys. Chem. Ref. Data 11, Suppl. 2, 1982), ωB97M-V in SMD hydrates a lone HF 14 kJ/mol (43%) too weakly, and a water 4 kJ/mol (16%) too strongly, which by itself makes the side with HF too high.", "smiles": "F + O[Si](O)(O)C[SiH3] >> C[SiH3] + O[Si](O)(O)F", "free_energy_at_25_C_kJ_per_mol": {"ωB97M-V": -129.9, "PBE0-D3(BJ)": -123.0, "r²SCAN-D4": -136.6, "LC-ωPBE-D3(BJ)": -122.5, "CCSD(T)": -131.2, "ωB97M-V in C-PCM": -133.5}, "energy_without_thermal_terms_by_ωB97M-V_kJ_per_mol": -122.9}, "other_saddles_or_held_points": {"about": "These are the structures' own B3LYP-D4 energies, with no thermal terms, above the reactants' complex. None is on the paths above.", "list": [{"between": ["the reactants' complex", "an adduct"], "is_a_saddle": true, "energy_kJ_per_mol": 69.8, "changing_bonds_ang": ["O–H 1.37", "Si–F 2.23", "F–H 1.03"]}, {"between": ["the products' complex", "an adduct"], "is_a_saddle": true, "energy_kJ_per_mol": 179.6, "changing_bonds_ang": ["Si–C 2.77", "C–H 1.92"]}]}, "starts_in_the_search": 7200, "series": ["Si–CH₂SiH₃, with OH or F on the centre, in which what changes is the number of F groups on the centre", "Si(OH)₃ bound to a bridging C, in which what changes is the group that leaves", "Si(OH)–CH₂SiH₃, with OH or CH₂SiH₃ on the centre, in which what changes is the number of CH₂SiH₃ groups on the centre", "Si(OH)₃ bound to SiH₃ through a bridge, in which what changes is the bridge", "Si(OH)₃–CH₂SiH₃ with each etchant"], "structures_ang": {"the separate cluster": ["O -1.089 -1.054 -1.231", "Si 0.405 -0.538 -0.759", "O 1.176 -1.625 0.206", "O 1.382 -0.367 -2.080", "C 0.154 1.007 0.211", "Si -0.851 0.900 1.792", "H -1.162 -1.797 -1.848", "H 1.518 -2.446 -0.178", "H 1.048 0.132 -2.840", "H -0.332 1.747 -0.449", "H 1.149 1.413 0.467", "H -0.219 -0.029 2.763", "H -0.950 2.239 2.430", "H -2.228 0.418 1.516"], "the reactants' complex": ["O -0.193 1.435 -0.942", "Si -0.164 -0.185 -1.241", "O -0.254 -1.021 0.184", "O 1.239 -0.646 -1.958", "C -1.579 -0.581 -2.361", "Si -1.873 -2.384 -2.771", "F 1.959 2.426 0.345", "F 1.675 1.743 2.507", "O -2.140 -0.287 1.926", "O 2.001 -0.923 1.828", "O 3.348 0.108 -0.394", "O -0.931 1.819 3.159", "H 0.573 1.835 -0.469", "H -0.984 -0.766 0.816", "H 2.074 -0.421 -1.468", "H -2.501 -0.190 -1.894", "H -1.446 -0.027 -3.308", "H -2.166 -3.169 -1.544", "H -3.031 -2.531 -3.693", "H -0.686 -2.988 -3.432", "H 1.825 2.108 1.427", "H -1.746 0.511 2.366", "H -2.931 0.038 1.471", "H 1.193 -1.039 1.277", "H 1.893 -0.027 2.210", "H 3.053 1.027 -0.237", "H 3.030 -0.359 0.416", "H -1.263 2.678 2.857", "H 0.026 1.818 2.921"], "saddle 1": ["O -1.877 -0.126 0.106", "Si -0.264 0.048 -0.281", "O 0.213 -1.569 -0.233", "O 0.695 0.643 0.950", "C 0.181 0.503 -2.021", "Si 1.926 1.138 -2.246", "F -0.965 2.226 -0.094", "F 1.251 -2.970 -1.928", "O -0.128 -2.831 2.104", "O -2.745 -1.910 2.016", "O -0.517 4.206 -1.682", "O 1.251 -0.732 3.268", "H -2.276 0.758 0.189", "H -3.370 -2.525 1.604", "H 0.471 1.580 1.093", "H 0.068 -0.396 -2.651", "H -0.510 1.268 -2.405", "H 2.134 2.418 -1.521", "H 2.922 0.157 -1.740", "H 2.219 1.380 -3.684", "H -1.084 -2.605 2.189", "H 0.109 -2.073 0.624", "H 0.340 -2.162 2.657", "H 0.792 -0.288 3.996", "H 0.822 -2.378 -1.242", "H -0.667 3.428 -1.072", "H 0.445 4.265 -1.772", "H 1.065 -0.178 2.472", "H -2.505 -1.271 1.303"], "intermediate 1": ["O -1.947 -0.348 -0.077", "Si -0.392 0.261 -0.364", "O 0.311 -1.356 -0.247", "O 0.534 0.775 0.960", "C 0.243 0.511 -2.112", "Si 2.013 1.099 -2.198", "F -1.132 1.917 -0.376", "F -0.050 -3.067 -1.869", "O 0.126 -2.735 2.162", "O -2.565 -2.094 1.933", "O -0.258 4.305 -1.291", "O 1.331 -0.490 3.243", "H -2.623 0.347 -0.066", "H -3.091 -2.817 1.559", "H 0.362 1.697 1.200", "H 0.200 -0.442 -2.664", "H -0.378 1.240 -2.655", "H 2.188 2.413 -1.520", "H 2.943 0.134 -1.555", "H 2.457 1.272 -3.609", "H -0.846 -2.584 2.205", "H 0.271 -1.812 0.628", "H 0.524 -2.010 2.696", "H 0.857 -0.059 3.970", "H 0.100 -2.305 -1.168", "H -0.545 3.422 -0.969", "H 0.698 4.214 -1.418", "H 1.053 0.000 2.429", "H -2.381 -1.489 1.172"], "saddle 2": ["O -1.628 0.174 -0.615", "Si -1.142 -1.396 -0.692", "O -1.893 -2.361 -1.784", "O 0.452 -1.719 -0.428", "C -0.181 -0.071 -2.957", "Si 1.049 1.265 -2.813", "F -1.749 -2.006 0.684", "F -1.544 1.308 3.389", "O -0.777 1.937 1.243", "O 1.858 1.504 1.166", "O 1.684 -1.076 2.011", "O -0.324 -1.046 3.913", "H -1.185 0.449 -1.500", "H -1.723 -2.123 -2.708", "H 1.057 -1.385 -1.108", "H -0.954 0.160 -3.714", "H 0.309 -1.016 -3.256", "H 2.064 0.944 -1.753", "H 1.898 1.651 -3.997", "H 0.423 2.556 -2.384", "H -1.193 1.595 2.407", "H -1.129 1.291 0.575", "H 0.218 1.823 1.211", "H 2.107 1.434 0.230", "H 1.864 0.566 1.499", "H 1.253 -1.402 1.192", "H 0.969 -1.091 2.692", "H -0.965 -1.753 3.744", "H -0.819 -0.211 3.751"], "the products' complex": ["O 0.578 1.644 -0.475", "Si 0.102 0.706 -1.698", "O 0.686 -0.806 -1.718", "O -1.524 0.684 -1.857", "C 2.619 -0.794 1.243", "Si 3.739 0.469 0.442", "F 0.740 1.371 -3.023", "F -0.877 1.647 1.572", "O -2.814 -1.783 -1.689", "O -2.867 2.047 -0.030", "O -1.017 -0.873 2.185", "O -0.637 -2.407 -0.060", "H 0.034 1.652 0.382", "H 0.261 -1.453 -1.081", "H -2.067 1.262 -1.241", "H 2.766 -1.787 0.788", "H 2.837 -0.872 2.320", "H 3.521 1.826 1.010", "H 5.168 0.116 0.678", "H 3.540 0.543 -1.028", "H 1.565 -0.509 1.119", "H -2.428 -0.884 -1.805", "H -3.664 -1.634 -1.248", "H -2.159 1.965 0.672", "H -2.956 2.997 -0.199", "H -0.984 0.101 1.968", "H -1.897 -1.020 2.561", "H -1.486 -2.330 -0.551", "H -0.777 -1.873 0.762"]}, "run_times": ["search by a learned potential (OrbMol-v2) plus a model of solvation (29 atoms): 1,064 s on 32 vCPUs (AMD EPYC).", "convergence of saddles, with the descents to their ends, by B3LYP-D4 in C-PCM water, in PySCF, 4 runs (29 atoms): 780 to 1,029 s each on 8 vCPUs (AMD EPYC, Intel Xeon).", "relaxation of the lowest candidates by B3LYP-D4 in C-PCM water, in PySCF, 4 runs (29 atoms): 39 to 555 s each on 8 vCPUs (AMD EPYC, Intel Xeon).", "vibrations by B3LYP-D4 in C-PCM water, in PySCF, 5 runs (29 atoms): 470 to 727 s each on 32 vCPUs (AMD EPYC).", "def2-TZVPD single points in PySCF, in four functionals in SMD water, and in ωB97M-V also in C-PCM and a vacuum, 6 runs (29 atoms): 402 to 635 s each on 8 vCPUs (AMD EPYC, Intel Xeon).", "search by a learned potential (OrbMol-v2) plus a model of solvation, 2 runs (14 to 15 atoms): 36 to 422 s each on 16 vCPUs (AMD EPYC).", "relaxation of the lowest candidates by B3LYP-D4 in C-PCM water, in PySCF, 5 runs (2 to 15 atoms): 12 to 429 s each on 4 vCPUs (AMD EPYC, Intel Xeon).", "vibrations by B3LYP-D4 in C-PCM water, in PySCF, 5 runs (2 to 15 atoms): 7 to 440 s each on 4 vCPUs (AMD EPYC, Intel Xeon).", "search by a learned potential (OrbMol-v2) plus a model of solvation, 3 runs (2 to 8 atoms): 11 to 142 s each on 4 vCPUs (AMD EPYC, Intel Xeon).", "def2-TZVPD single points in PySCF, in four functionals in SMD water, and in ωB97M-V also in C-PCM and a vacuum, 5 runs (2 to 15 atoms): 11 to 158 s each on 4 vCPUs (AMD EPYC)."]}